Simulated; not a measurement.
{"formula": "ScHf2In3", "space_group": "P4/mmm", "property": "electric field gradients and quadrupole couplings", "method": {"name": "r²SCAN", "program": "dft", "known_error": "In our tests on 74 crystals, none a known magnet or with a U, 83 quadrupole couplings lay typically 10% from the measured ones, but small ones can be far off, and in four salts with nearly degenerate d orbitals Fe's Mössbauer splittings were mostly 1.6 to 3 times too large."}, "notes": ["The gradients are for atoms at rest. Vzz is the tensor's principal value of largest size. A coupling is the size of eQVzz/h, for the isotope's tabulated quadrupole moment Q (Stone, IAEA, INDC(NDS)-0833, 2021). A site's number counts its element's sites in the structure's order.", "Spin–orbit coupling is left out, which can move the gradients at and beside Hf and In. In our tests it moved some heavy elements' by next to nothing, and Bi's in Bi₂Se₃ by over half.", "The gradients are those of the magnetic state, whose order, uneven filling of the orbitals or slight distortion can give a site a gradient or an asymmetry that the structure's symmetry forbids. Where it makes a site's atoms differ, the largest is given. An NQR line leaves out the hyperfine field of that order, which would split it.", "The remaining notes are on the crystal's structure and ground state.", "r²SCAN can give a metal moments that are too large, or that the real one lacks, and can choose the wrong order."], "caution": "Some of these results are doubtful; see the notes after them.", "structure": {"cell": {"a": 3.123, "c": 13.28}, "sites": [["Sc", "1a", 0, 0, 0], ["Hf", "2g", 0, 0, 0.3355], ["In", "1d", 0.5, 0.5, 0.5], ["In", "2h", 0.5, 0.5, 0.1683]], "relaxed_in": "r²SCAN", "starting_structure": "a calculated one from the Alexandria database"}, "values": {"sites": {"Sc": {"Vzz_1e21_V_per_m2": 1.11, "asymmetry": 0.0, "isotope": "45Sc", "quadrupole_coupling_size_MHz": 5.89, "highest_NQR_line_MHz": 1.26}, "Hf": {"Vzz_1e21_V_per_m2": 15.3, "asymmetry": 0.0, "isotope": "177Hf", "quadrupole_coupling_size_MHz": 1251, "highest_NQR_line_MHz": 268}, "In1": {"Vzz_1e21_V_per_m2": -13.6, "asymmetry": 0.0, "Vzz_axis": "along c", "isotope": "115In", "quadrupole_coupling_size_MHz": 254, "highest_NQR_line_MHz": 42.3}, "In2": {"Vzz_1e21_V_per_m2": -14.4, "asymmetry": 0.0, "Vzz_axis": "along c", "isotope": "115In", "quadrupole_coupling_size_MHz": 268, "highest_NQR_line_MHz": 44.7}}}, "ground_state": {"method": "r²SCAN", "program": "dft", "energy_above_hull_meV_per_atom": 1, "magnetic_order": "antiferromagnetic", "kind_of_order_is_decided_in_this_method": false}, "notes_on_the_results": {"notes": ["By Löwdin's projections, In1's p orbital along the axis of Vzz holds 0.95 electrons, and the two across it 0.72 each on average; In2's p orbital along the axis of Vzz holds 1.00 electrons, and the two across it 0.73 each on average. These counts move charge from anions to cations, so they compare only between sites with like neighbours, and to about 0.03 electron. In our tests such counts followed large changes of a gradient, but not always those of about 10%.", "At Sc and Hf, a coarser mesh of k-points may change the gradient by up to a quarter, or by 0.04 × 10²¹ V/m² where it is small.", "The remaining notes are on the crystal's structure and ground state.", "The magnetic order is undecided, since the lowest states are too close to rank with confidence."]}, "run_times": {"this_property": ["r²SCAN single point with electric field gradients, 2 runs (12 atoms, spin-polarised): 26 s (338 k-points) and 41 s (800 k-points) on 16 vCPUs (AMD EPYC).", "r²SCAN single point (12 atoms, 512 k-points, spin-polarised): 32 s on 16 vCPUs (AMD EPYC).", "Together these used 26 vCPU-minutes."]}}